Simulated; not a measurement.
{"material": "amorphous SiO₂/largely crystalline HfO₂ with an oxide layer of 50% Be and 50% Mg", "family": "dipole layers between amorphous silica and largely crystalline hafnia", "design": {"dopant": "Mg", "codopant": "Be", "share": 50}, "added_cations_1e14_per_cm2": {"Be": 3.63, "Mg": 3.63}, "method": "Learned potentials made this structure. NEP89 quenched the two films, and PET-MAD relaxed them, and then, with every mass set to 25 u, melted the middle of the stack at 5000 K, held it at 3200 K for 4.5 ps, cooled it to 1400 K in 9 ps and then to 100 K, and relaxed it. r²SCAN at 500 eV (PAW, Γ point, dipole correction) then relaxed it for up to 12 steps, towards 0.12 eV/Å. Atoms tagged 0 stayed where the potentials put them, and those tagged 2 moved as one body. The undoped stacks' and crystalline oxides' values were calculated beforehand in the DFT code, with the same PAW files. A threshold shift is the vacuum step of a blank, which is the same stack with a layer of HfO₂, less this stack's.", "check_against_measurements": "This method missed its check: for six elements, differences between mean shifts were 0.32 V off, where 0.25 was allowed and predicting no change gives 0.44. That supports a large change's direction, and not its size. The other quantities are unchecked. No measured shift was compared for Be.", "limits": "There is no silicon channel, gate metal or fixed charge, and the layer was put at the interface by hand. The potentials have no explicit long-range electrostatics. PET-MAD's energies favour large dipoles more than r²SCAN's do, so it probably exaggerates differences between layers. The slab's free faces can set its gap. The melt's height is fixed by an assumed volume for each oxide, which the added thickness mostly repeats.", "note": "This is one small glass. Its step scatters from glass to glass by 0.6 to 1.2 V, depending on the layer, so only the mean of many is a prediction. A state's shares are as the DFT code divides it among the atoms, and another division would give other shares.", "zero_of_the_shifts": "The blank only adds HfO₂ to HfO₂, which should shift nothing, yet its vacuum step lies 0.26 ± 0.05 V from that of the stack with no layer, for an unknown cause. So the zero of these shifts is unsure by about that much, and those from the blank were mostly more negative than the measured ones. This layer's mean shift is negative from the blank and positive from the stack with no layer, so the calculation doesn't show which way it moves a threshold.", "threshold_shift_of_all_cells_V": {"mean": -0.134, "standard_error": 0.073, "cells": 125, "mean_from_the_stack_with_no_layer": 0.137}, "r2SCAN": {"vacuum_step_hafnia_less_silica_eV": -0.991, "slab_gap_eV": 4.47, "highest_filled_state_shares": {"O": 0.95, "Si": 0.02, "Hf": 0.01, "Be": 0.01, "Mg": 0.01}, "lowest_empty_state_shares": {"O": 0.4, "Si": 0.0, "Hf": 0.6, "Be": 0.0, "Mg": 0.0}, "threshold_shift_V": -0.426, "largest_force_left_eV_per_angstrom": 0.109, "dopants": {"Be": {"effective_coordination_number": 3.12, "oxygen_bond_angstrom": 1.557, "share_of_its_oxygens_on_Si": 0.7, "share_of_its_oxygens_on_Hf": 0.2}, "Mg": {"effective_coordination_number": 4.2, "oxygen_bond_angstrom": 2.045, "share_of_its_oxygens_on_Si": 0.61, "share_of_its_oxygens_on_Hf": 0.5}}, "Si_O_Si_bridges": 42, "oxygens_on_one_Si": 12, "O_O_bonds": 0}, "structure_from_the_learned_potentials": {"cell_angstrom": [10.5, 10.5, 28.0], "elements": "O O O O O O Si O O O O O Si Si O O Si O O Si O O Si Si O O O Si O Si Si O O O O O Si O O O Si O O Si Si Si O Si Si Si Si Si O O Si Si O O O O O Si O O Si O O O O O O O Hf O Hf Hf O Hf Hf Hf O Hf O O O O O O O Hf Hf O Hf Hf O O O O Hf O O O Hf O O O O Hf O O O O O Hf O O O Hf Hf Hf O Hf O O O Hf Hf O O O O O O O O O O Hf Hf O O O Hf O O Be Mg Mg Mg O O O Be Mg O Be O O O Be", "tags": "1101110100001111010000111111010101100110101000101111100111111001100000012111212122221221212121112122112121121112211121111222212211221222212111221111111111111111", "positions_angstrom": [[8.866, 1.102, 12.05], [1.687, 5.68, 12.54], [5.738, 10.232, 6.343], [7.489, 7.006, 12.862], [3.987, 5.922, 13.548], [4.5, 1.532, 10.497], [6.43, 6.566, 7.571], [9.903, 6.512, 11.652], [1.25, 0.537, 7.456], [0.655, 1.933, 5.336], [3.642, 8.702, 6.781], [6.142, 5.999, 9.093], [0.253, 6.298, 12.994], [5.072, 6.753, 10.081], [10.07, 1.303, 9.105], [4.39, 1.061, 13.024], [0.728, 7.141, 7.972], [2.187, 1.801, 9.543], [9.621, 7.134, 5.425], [8.644, 1.46, 8.31], [10.139, 5.967, 7.729], [3.02, 0.403, 5.663], [7.342, 6.39, 14.373], [1.456, 0.906, 13.76], [5.966, 7.834, 10.878], [7.871, 2.208, 9.595], [8.591, 8.387, 10.709], [8.732, 3.978, 13.383], [0.461, 9.756, 5.23], [4.248, 0.538, 14.525], [0.999, 1.764, 8.492], [4.222, 5.886, 11.141], [2.16, 6.698, 7.32], [0.622, 7.389, 9.549], [6.536, 2.12, 11.914], [4.944, 6.432, 6.857], [1.363, 0.512, 5.839], [8.568, 3.673, 11.797], [6.902, 9.484, 12.563], [7.773, 0.113, 8.084], [3.412, 0.717, 9.656], [8.379, 9.39, 5.914], [4.767, 4.526, 15.778], [7.14, 9.61, 6.971], [4.124, 10.233, 6.72], [3.674, 7.267, 7.492], [4.424, 3.536, 12.415], [10.28, 2.947, 6.32], [10.138, 7.835, 10.767], [7.301, 8.202, 11.73], [2.186, 9.279, 11.656], [7.986, 2.236, 11.226], [1.388, 2.438, 13.543], [0.056, 8.493, 7.376], [9.87, 8.713, 5.924], [4.925, 2.113, 11.936], [2.046, 0.106, 12.523], [0.622, 8.897, 11.464], [5.949, 6.852, 15.034], [8.583, 6.732, 15.355], [10.062, 4.893, 13.656], [9.252, 5.818, 6.373], [8.962, 2.128, 6.858], [3.08, 8.117, 12.386], [8.997, 1.0, 13.687], [9.746, 4.379, 5.729], [3.961, 7.389, 9.087], [6.796, 8.162, 7.634], [7.65, 5.815, 6.778], [4.055, 0.388, 8.214], [0.745, 3.134, 7.636], [2.91, 9.813, 10.294], [5.215, 6.72, 21.24], [8.733, 4.308, 18.899], [5.208, 0.54, 17.446], [8.75, 5.841, 17.386], [5.214, 2.836, 22.713], [6.933, 8.531, 18.717], [3.465, 4.132, 22.343], [1.766, 0.515, 17.385], [1.715, 2.837, 22.715], [6.966, 9.383, 22.34], [10.465, 0.353, 20.954], [6.965, 2.882, 20.758], [5.18, 9.551, 18.946], [5.218, 8.088, 22.711], [5.215, 0.028, 22.765], [3.37, 1.817, 17.283], [3.463, 2.881, 20.758], [1.612, 5.797, 17.174], [3.465, 9.382, 22.34], [6.944, 9.946, 17.166], [6.963, 4.132, 22.343], [10.479, 3.161, 18.567], [5.166, 7.019, 19.078], [1.905, 4.283, 18.501], [3.465, 0.354, 20.951], [7.079, 1.991, 17.081], [8.713, 6.718, 21.241], [10.468, 8.133, 20.754], [0.041, 7.148, 17.032], [8.727, 1.766, 19.061], [10.465, 9.38, 22.342], [1.654, 1.757, 19.114], [3.466, 5.605, 20.954], [10.344, 9.722, 16.85], [5.281, 1.782, 19.09], [1.715, 6.718, 21.238], [10.495, 1.739, 17.124], [10.386, 4.605, 17.054], [7.137, 4.606, 16.943], [8.716, 8.087, 22.712], [8.715, 0.029, 22.77], [7.02, 3.258, 18.635], [2.596, 0.491, 14.951], [2.234, 5.082, 15.415], [10.466, 2.88, 20.761], [8.706, 0.529, 17.408], [10.486, 8.425, 18.649], [3.514, 3.112, 18.73], [3.503, 6.848, 17.083], [5.216, 1.469, 21.24], [3.466, 8.132, 20.756], [1.715, 5.278, 22.766], [5.215, 5.278, 22.767], [5.404, 5.912, 17.144], [1.715, 1.468, 21.242], [8.716, 2.838, 22.716], [7.029, 7.114, 17.375], [5.144, 4.315, 18.532], [8.711, 5.278, 22.769], [6.964, 5.604, 20.953], [1.706, 7.019, 19.039], [6.969, 8.133, 20.755], [1.715, 8.087, 22.71], [6.968, 0.356, 20.953], [1.716, 0.028, 22.768], [3.494, 8.316, 18.602], [10.464, 4.132, 22.345], [7.918, 0.172, 14.578], [8.764, 9.592, 18.872], [8.87, 7.01, 19.092], [8.717, 1.47, 21.244], [10.463, 5.605, 20.955], [10.444, 0.347, 14.128], [3.705, 5.18, 14.922], [4.645, 7.828, 13.844], [1.483, 4.202, 13.872], [6.265, 3.236, 15.571], [7.419, 4.715, 14.08], [5.107, 9.632, 14.502], [5.14, 1.462, 15.498], [4.456, 4.992, 12.368], [9.98, 8.253, 15.425], [8.814, 2.572, 14.208], [6.655, 9.973, 13.954], [1.686, 9.569, 18.788], [3.531, 9.798, 17.109], [0.397, 7.5, 13.987], [2.982, 6.527, 12.367]]}, "structure_after_r2SCAN": {"cell_angstrom": [10.5, 10.5, 28.0], "elements": "O O O O O O Si O O O O O Si Si O O Si O O Si O O Si Si O O O Si O Si Si O O O O O Si O O O Si O O Si Si Si O Si Si Si Si Si O O Si Si O O O O O Si O O Si O O O O O O O Hf O Hf Hf O Hf Hf Hf O Hf O O O O O O O Hf Hf O Hf Hf O O O O Hf O O O Hf O O O O Hf O O O O O Hf O O O Hf Hf Hf O Hf O O O Hf Hf O O O O O O O O O O Hf Hf O O O Hf O O Be Mg Mg Mg O O O Be Mg O Be O O O Be", "tags": "1101110100001111010000111111010101100110101000101111100111111001100000012111212122221221212121112122112121121112211121111222212211221222212111221111111111111111", "positions_angstrom": [[9.209, 1.229, 11.962], [1.984, 5.741, 12.631], [5.738, 10.232, 6.343], [7.696, 6.9, 12.711], [4.386, 6.082, 13.543], [4.585, 1.762, 10.455], [6.43, 6.566, 7.571], [10.186, 6.65, 11.736], [1.25, 0.537, 7.456], [0.655, 1.933, 5.336], [3.642, 8.702, 6.781], [6.142, 5.999, 9.093], [0.569, 6.41, 13.05], [5.124, 6.81, 10.059], [10.079, 1.261, 9.088], [4.488, 1.324, 13.021], [0.728, 7.141, 7.972], [2.209, 1.83, 9.522], [9.621, 7.134, 5.425], [8.644, 1.46, 8.31], [10.139, 5.967, 7.729], [3.02, 0.403, 5.663], [7.677, 6.561, 14.32], [1.732, 1.092, 13.795], [6.125, 7.875, 10.748], [7.966, 2.303, 9.575], [8.761, 8.488, 10.791], [8.971, 4.09, 13.374], [0.461, 9.756, 5.23], [4.53, 0.854, 14.556], [0.999, 1.764, 8.492], [4.347, 5.949, 11.161], [2.16, 6.698, 7.32], [0.677, 7.43, 9.539], [6.774, 1.822, 11.851], [4.944, 6.432, 6.857], [1.363, 0.512, 5.839], [8.622, 3.753, 11.818], [6.788, 9.234, 12.69], [7.773, 0.113, 8.084], [3.515, 0.85, 9.668], [8.379, 9.39, 5.914], [5.124, 4.881, 15.909], [7.14, 9.61, 6.971], [4.124, 10.233, 6.72], [3.674, 7.267, 7.492], [5.119, 3.716, 12.365], [10.28, 2.947, 6.32], [10.322, 7.951, 10.811], [7.42, 8.157, 11.69], [2.409, 9.347, 11.732], [8.177, 2.278, 11.203], [1.652, 2.59, 13.386], [0.056, 8.493, 7.376], [9.87, 8.713, 5.924], [5.204, 2.21, 11.887], [2.32, 0.006, 12.808], [0.844, 9.032, 11.424], [6.318, 7.123, 14.979], [8.953, 7.022, 15.194], [10.318, 4.985, 13.649], [9.252, 5.818, 6.373], [8.962, 2.128, 6.858], [3.343, 8.166, 12.343], [9.27, 1.118, 13.599], [9.746, 4.379, 5.729], [3.961, 7.389, 9.087], [6.796, 8.162, 7.634], [7.65, 5.815, 6.778], [4.055, 0.388, 8.214], [0.745, 3.134, 7.636], [3.123, 9.983, 10.422], [5.717, 7.312, 21.165], [9.21, 4.864, 18.834], [5.711, 1.057, 17.412], [9.198, 6.338, 17.314], [5.716, 3.428, 22.638], [7.43, 9.047, 18.631], [3.966, 4.724, 22.268], [2.274, 1.07, 17.338], [2.217, 3.429, 22.641], [7.468, 9.975, 22.266], [10.967, 0.946, 20.88], [7.466, 3.475, 20.684], [5.678, 10.09, 18.877], [5.719, 8.68, 22.636], [5.716, 0.621, 22.69], [3.886, 2.345, 17.235], [3.964, 3.474, 20.683], [2.056, 6.311, 17.089], [3.966, 9.975, 22.266], [7.459, 10.462, 17.107], [7.464, 4.724, 22.268], [10.967, 3.702, 18.501], [5.655, 7.58, 18.982], [2.384, 4.842, 18.438], [3.966, 0.947, 20.876], [7.495, 2.488, 17.016], [9.214, 7.311, 21.166], [10.97, 8.725, 20.68], [0.462, 7.645, 16.928], [9.222, 2.342, 18.987], [10.967, 9.972, 22.267], [2.159, 2.334, 19.046], [3.968, 6.197, 20.879], [10.739, 10.2, 16.794], [5.775, 2.343, 19.031], [2.216, 7.311, 21.164], [10.998, 2.253, 17.065], [10.844, 5.102, 16.984], [7.574, 5.113, 16.9], [9.217, 8.68, 22.637], [9.216, 0.621, 22.695], [7.491, 3.799, 18.568], [2.871, 0.925, 15.054], [2.623, 5.356, 15.417], [10.967, 3.472, 20.686], [9.204, 1.034, 17.404], [10.953, 8.952, 18.554], [4.016, 3.688, 18.648], [3.949, 7.344, 16.995], [5.718, 2.061, 21.165], [3.968, 8.724, 20.681], [2.216, 5.87, 22.691], [5.716, 5.871, 22.693], [5.859, 6.42, 17.101], [2.216, 2.061, 21.168], [9.218, 3.43, 22.641], [7.505, 7.642, 17.263], [5.651, 4.887, 18.568], [9.213, 5.87, 22.694], [7.465, 6.197, 20.878], [2.172, 7.574, 18.945], [7.47, 8.725, 20.68], [2.216, 8.679, 22.635], [7.469, 0.949, 20.878], [2.217, 0.62, 22.693], [3.965, 8.852, 18.515], [10.965, 4.725, 22.27], [8.178, 0.207, 14.337], [9.25, 10.155, 18.874], [9.33, 7.573, 19.007], [9.218, 2.062, 21.169], [10.964, 6.197, 20.88], [10.709, 0.524, 14.146], [4.093, 5.452, 14.956], [5.051, 8.111, 13.669], [1.746, 4.311, 14.027], [6.611, 3.628, 15.53], [7.728, 4.852, 14.167], [5.306, 9.916, 14.544], [5.536, 1.809, 15.386], [4.842, 5.142, 12.378], [10.358, 8.691, 15.283], [9.087, 2.668, 14.164], [6.83, 10.079, 13.945], [2.154, 10.111, 18.704], [4.026, 10.321, 17.06], [0.775, 7.651, 13.995], [3.279, 6.582, 12.401]]}, "run_times": ["melt and quench of 2 cells with the learned potential PET-MAD, 64 runs (160 atoms): 2,148 to 7,943 s each on 4 vCPUs (AMD EPYC, Intel Xeon).", "r²SCAN relaxation, 126 runs (160 atoms): 101 to 791 s each on 16 vCPUs (AMD EPYC, Intel Xeon).", "HSE06 single point, 4 runs (160 atoms): 426 to 880 s each on 16 vCPUs (AMD EPYC, Intel Xeon)."]}